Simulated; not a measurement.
{"formula": "Mg3Au12In", "space_group": "P4/mmm", "property": "electric field gradients and quadrupole couplings", "method": {"name": "r²SCAN", "program": "dft", "known_error": "These runs use's own PAW data, which differ from the ground state's."}, "notes": ["The gradients are for atoms at rest. Vzz is the tensor's principal value of largest size. A coupling is the size of eQVzz/h, for the isotope's tabulated quadrupole moment Q (Stone, IAEA, INDC(NDS)-0833, 2021). A site's number counts its element's sites in the structure's order.", "Spin–orbit coupling is left out, which can move the gradients at and beside Au and In. In our tests it moved some heavy elements' by next to nothing, and Bi's in Bi₂Se₃ by over half."], "caution": "Some of these results are doubtful; see the notes after them.", "structure": {"cell": {"a": 4.132, "c": 16.486}, "sites": [["Mg", "1a", 0, 0, 0], ["Mg", "2g", 0, 0, 0.2467], ["Au", "1c", 0.5, 0.5, 0], ["Au", "1d", 0.5, 0.5, 0.5], ["Au", "2h", 0.5, 0.5, 0.246], ["Au", "4i", 0, 0.5, 0.123], ["Au", "4i", 0, 0.5, 0.369], ["In", "1b", 0, 0, 0.5]], "relaxed_in": "r²SCAN", "starting_structure": "a calculated one from the Alexandria database"}, "values": {"sites": {"Mg1": {"Vzz_1e21_V_per_m2": 0.01}, "Mg2": {"Vzz_1e21_V_per_m2": -0.02}, "Au1": {"Vzz_1e21_V_per_m2": -7.18, "asymmetry": 0.0, "Vzz_axis": "along c", "isotope": "197Au", "quadrupole_coupling_size_MHz": 94.9, "highest_NQR_line_MHz": 47.5}, "Au2": {"Vzz_1e21_V_per_m2": -8.06, "asymmetry": 0.0, "Vzz_axis": "along c", "isotope": "197Au", "quadrupole_coupling_size_MHz": 107, "highest_NQR_line_MHz": 53.3}, "Au3": {"Vzz_1e21_V_per_m2": -7.76, "asymmetry": 0.0, "Vzz_axis": "along c", "isotope": "197Au", "quadrupole_coupling_size_MHz": 103, "highest_NQR_line_MHz": 51.3}, "Au4": {"Vzz_1e21_V_per_m2": -9.18, "asymmetry": 0.05, "Vzz_axis": "at right angles to c", "isotope": "197Au", "quadrupole_coupling_size_MHz": 121, "highest_NQR_line_MHz": 60.7}, "Au5": {"Vzz_1e21_V_per_m2": -8.12, "asymmetry": 0.01, "Vzz_axis": "at right angles to c", "isotope": "197Au", "quadrupole_coupling_size_MHz": 107, "highest_NQR_line_MHz": 53.7}, "In": {"Vzz_1e21_V_per_m2": null}}}, "ground_state": {"method": "r²SCAN", "program": "dft", "energy_above_hull_meV_per_atom": 24, "magnetic_order": "none"}, "notes_on_the_results": {"notes": ["In 10²¹ V/m², Vzz comes out as +0.67 (asymmetry 0.00) at In. That isn't given as a value, since it changes much with the k-points.", "At Au2, a coarser mesh of k-points changes the gradient by 12%.", "By Löwdin's projections in the DFT code, Au2's d orbitals hold 9.73 electrons, and dxy + dx²−y² − (dxz + dyz)/2 − dz² is −0.05, with z along the axis of Vzz; Au4's d orbitals hold 9.79 electrons, and dxy + dx²−y² − (dxz + dyz)/2 − dz² is +0.02, with z along the axis of Vzz; Au5's d orbitals hold 9.76 electrons, and dxy + dx²−y² − (dxz + dyz)/2 − dz² is −0.01, with z along the axis of Vzz. These counts move charge from anions to cations, so they compare only between sites with like neighbours, and to about 0.03 electron. A positive imbalance makes Vzz more positive, but uneven p orbitals, which aren't counted, often outweigh it.", "The gradient at Au1, Au2, Au3, Au4 and Au5 is less sure than the known error says. Those of linear gold(I) were 11 to 38% too small, and those of square-planar gold(III) up to 1.9 mm/s off, most of all where the measured one is near zero.", "At Mg1 and Mg2, a coarser mesh of k-points may change the gradient by up to a quarter, or by 0.04 × 10²¹ V/m² where it is small.", "At Mg1 the asymmetry comes out as 0.00, and 25Mg's coupling and highest NQR line as 0.028 and 0.008 MHz. Only Vzz is given as a value, and it shows only that the gradient is near zero, since in a metal so small a one may be mostly the k-mesh's noise.", "At Mg2 the asymmetry comes out as 0.00, and 25Mg's coupling and highest NQR line as 0.08 and 0.024 MHz. Only Vzz is given as a value, and it shows only that the gradient is near zero, since in a metal so small a one may be mostly the k-mesh's noise."]}, "run_times": {"this_property": ["r²SCAN single point with electric field gradients (16 atoms, 676 k-points): 76 s on 4 vCPUs (Intel Xeon).", "r²SCAN single point with electric field gradients on a coarser k-mesh as a check (16 atoms, 288 k-points): 43 s on 4 vCPUs (Intel Xeon).", "r²SCAN single point (16 atoms, 768 k-points): 18 s on 16 vCPUs (AMD EPYC).", "Together these used 13 vCPU-minutes."]}}